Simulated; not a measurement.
{"formula": "Sr2CoOsO6", "space_group": "P-1", "property": "Bader charges", "method": {"name": "r²SCAN+U (U = 2.3 eV on Co), with Bader's analysis of the density", "program": "our DFT code", "known_error": "In our tests on over 100 crystals, our DFT code's and VASP's mean charges of an element differed by 0.01 e in the median, and by about 0.3 e at most, in perchlorates, where our DFT code's match a calculation with all the electrons."}, "notes": ["Sites are numbered by element in the order of the structure's list, and are given only where an element's atoms differ by 0.05 e or more.", "A Bader charge is not an oxidation state: in a salt it's usually smaller, and in an alloy it also counts how the atoms share the space.", "Our own script averages the atoms' charges, and gives any maximum of the density on a bond between two like atoms of a non-metal or metalloid to those atoms.", "Electrons between the atoms, as in an electride, count as an atom's unless the density has a maximum there.", "The values leave out spin–orbit coupling.", "The remaining notes are on the crystal's structure and ground state.", "The ground state's two gaps alone don't show whether spin–orbit coupling has inverted the bands.", "The magnetic orders were compared without spin–orbit coupling, which is strong on Os, and can change which is lowest.", "r²SCAN+U can choose the wrong magnetic order, or give one to a crystal that really has none.", "With a U, an order of the d orbitals can distort a crystal far more than it really does."], "caution": "The crystal's structure or ground state is in some doubt; see the notes after the results.", "structure": {"cell": {"a": 5.495, "b": 5.542, "c": 5.587, "alpha": 119.35, "beta": 119.03, "gamma": 90.2}, "sites": [["Sr", "2i", 0.2507, 0.7473, 0.5005], ["Co", "1a", 0, 0, 0], ["Os", "1e", 0.5, 0.5, 0], ["O", "2i", 0.2122, 0.2865, 0.9806], ["O", "2i", 0.2539, 0.2875, 0.5179], ["O", "2i", 0.314, 0.7949, 0.038]], "relaxed_in": "r²SCAN+U (U = 2.3 eV on Co)", "starting_structure": "a calculated one from the Materials Project"}, "values": {"mean_charges_e": {"Sr": 1.64, "Co": 1.48, "Os": 2.51, "O": -1.21}, "charges_of_unlike_sites_e": {"O1": -1.19, "O2": -1.24, "O3": -1.2}, "mean_basin_volumes_Å3": {"Sr": 15.7, "Co": 8.5, "Os": 9.8, "O": 12.2}}, "ground_state": {"method": "r²SCAN+U", "program": "our DFT code", "energy_above_hull_meV_per_atom": 0, "magnetic_order": "antiferromagnetic"}, "notes_on_the_results": {"notes": ["The remaining notes are on the crystal's structure and ground state.", "The crystal's relaxation began in space group I4/m with 10 atoms in the primitive cell, and didn't keep that symmetry.", "The crystal comes out as a metal with its U, which suits insulators: a U favours moments, and an order of charges or orbitals that would open a gap can be missed."]}, "run_times": {"this_property": ["Our DFT code, r²SCAN+U single point with Bader charges (20 atoms, 450 k-points, spin-polarised): 3.6 min on 16 vCPUs (AMD EPYC)."]}}